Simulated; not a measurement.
{"formula": "RbK2GdNb2O8", "space_group": "P-3m1", "property": "effective masses", "method": {"name": "r²SCAN without spin–orbit coupling or phonons, as the bare bands' conductivity masses, averaged over each edge's carriers at 300 K", "program": "The DFT code and BoltzTraP2 26.3.1", "known_error": "We have no test on magnets or on bands as narrow as its holes', whose masses depend strongly on the functional, and whose real carriers often hop as small polarons."}, "notes": ["A carrier's mass is the harmonic mean over directions.", "The distance to the next band is the least at one k-point, among the states within 0.1 eV of the edge.", "A density-of-states mass is that of one band with both spins which would hold as many carriers.", "Spin–orbit coupling on its heavy atoms can change the masses markedly.", "The moments are held in their order, which a real crystal may have lost at 300 K. Another order, even of nearly the same energy, can halve or double a heavy mass.", "The remaining notes are on the crystal's structure and ground state.", "In a wide-gap oxide of Ti, V, Nb, Ta, Mo or W, the gap in r²SCAN is typically 0 to 15% below the measured edge of absorption, by our tests.", "r²SCAN can choose the wrong magnetic order, or give one to a crystal that really has none."], "caution": "Some of these results are doubtful; see the notes after them.", "values": {"electron_mass_mₑ": 1.1, "electron_masses_by_direction_mₑ": {"in the ab plane": 0.9, "along c": 2.1}, "electron_density_of_states_mass_mₑ": 1.1, "effective_density_of_conduction_states_at_300_K_per_cm3": 3e+19, "conduction_bottom_at": "Γ", "distance_to_the_next_conduction_band_of_its_spin_eV": 0.0, "distance_to_the_conduction_bottom_of_the_other_spin_eV": 0.21, "hole_mass_mₑ": 5.9, "hole_masses_by_direction_mₑ": {"in the ab plane": 5.5, "along c": 6.7}, "hole_density_of_states_mass_mₑ": 14, "effective_density_of_valence_states_at_300_K_per_cm3": 1.3e+21, "valence_top_at": "M", "distance_to_the_next_valence_band_of_its_spin_eV": 0.0, "distance_to_the_valence_top_of_the_other_spin_eV": 0.0}, "structure": {"cell": {"a": 6.169, "c": 7.716}, "sites": [["Rb", "1a", 0, 0, 0], ["K", "2d", "1/3", "2/3", 0.3292], ["Gd", "1b", 0, 0, 0.5], ["Nb", "2d", "1/3", "2/3", 0.7705], ["O", "2d", "1/3", "2/3", 0.003], ["O", "6i", 0.1714, 0.8286, 0.6788]], "relaxed_in": "r²SCAN", "starting_structure": "a calculated one from the Open Quantum Materials Database"}, "ground_state": {"method": "r²SCAN", "program": "dft", "energy_above_hull_meV_per_atom": 17, "magnetic_order": "ferromagnetic", "kind_of_order_is_decided_in_this_method": false}, "notes_on_the_results": {"notes": ["Two bands of one spin meet at the conduction bottom, to within 5 meV.", "The valence band comes within 0.02 eV of its top at Γ too.", "HSE06 puts a band edge in another valley, so the masses may differ from these.", "The remaining notes are on the crystal's structure and ground state.", "The magnetic order is undecided, since the lowest states are too close to rank with confidence.", "The gap depends on the order: in r²SCAN and on the same k-points, another state, with opposed spins and no net moment, has a gap that is 0.09 eV wider."]}, "run_times": {"this_property": ["r²SCAN single point with band energies, 5 runs (14 atoms, 144 k-points, spin-polarised): from 12 s (bands at 225 k-points) to 51 s (bands at 320 k-points) on 16 vCPUs, summing to 2.2 min.", "r²SCAN single point with band energies (14 atoms, 144 k-points, bands at 1 k-point, spin-polarised): 20 s on 4 vCPUs (Intel Xeon).", "BoltzTraP2, band interpolation and Boltzmann transport (14 atoms, 21 bands, 461 irreducible k-points): 17 s on 4 vCPUs (AMD EPYC).", "Together these used 38 vCPU-minutes."]}}